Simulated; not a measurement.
{"formula": "U2H2IBr3", "space_group": "P3m1", "property": "effective masses", "method": {"name": "r²SCAN+rVV10 without spin–orbit coupling or phonons, as the bare bands' conductivity masses, averaged over each edge's carriers at 300 K", "program": "The DFT code and BoltzTraP2 26.3.1", "known_error": "We have no test on magnets or on bands as narrow as its holes', whose masses depend strongly on the functional, and whose real carriers often hop as small polarons."}, "notes": ["A carrier's mass is the harmonic mean over directions.", "The distance to the next band is the least at one k-point, among the states within 0.1 eV of the edge.", "The masses are averaged over magnetic domains.", "The moments are held in their order, which a real crystal may have lost at 300 K. Another order, even of nearly the same energy, can halve or double a heavy mass.", "Values are capped at 50 mₑ. A heavier mass is only rough, and the interpolation's noise can make it far too light.", "In reality an actinide's 5f bands are much changed by spin–orbit coupling and by correlation, which are left out, so the figures for any edge that is made of them are only a rough guide.", "The remaining notes are on the crystal's structure and ground state.", "A partly filled 5f shell has several states in r²SCAN, and a calculation can end in one that is up to 0.1 eV per atom above the lowest, with another gap and another ranking of the magnetic orders.", "The ground state's moments on uranium are the spins alone, without the orbital moments that spin–orbit coupling brings. The real moments on uranium, and their order, may be quite different, or they may vanish.", "r²SCAN puts the filled 5f levels of uranium too high and the empty ones too low, so the real gap may be much wider than r²SCAN's, as it was by 1.5 to 2 eV in our tests of three dioxides. Spin–orbit coupling, which is left out, splits the 5f bands of uranium, and may change the band gap markedly.", "r²SCAN+rVV10 can choose the wrong magnetic order, or give one to a crystal that really has none."], "caution": "Some of these results are doubtful; see the notes after them.", "structure": {"cell": {"a": 4.012, "c": 14.385}, "sites": [["U", "1a", 0, 0, 0], ["U", "1a", 0, 0, 0.4835], ["H", "1b", "1/3", "2/3", 0.4837], ["H", "1c", "2/3", "1/3", 0.9979], ["I", "1b", "1/3", "2/3", 0.8464], ["Br", "1b", "1/3", "2/3", 0.1346], ["Br", "1c", "2/3", "1/3", 0.3484], ["Br", "1c", "2/3", "1/3", 0.6189]], "relaxed_in": "r²SCAN+rVV10", "starting_structure": "a calculated one from the Open Quantum Materials Database"}, "values": {"electron_mass_mₑ": 1.7, "electron_masses_by_direction_mₑ": {"in the ab plane": 1.2, "along c": 39}, "electron_density_of_states_mass_mₑ": 2.2, "effective_density_of_conduction_states_at_300_K_per_cm3": 8.1e+19, "distance_to_the_next_conduction_band_of_its_spin_eV": 0.04, "hole_mass_mₑ": 33, "hole_masses_by_direction_mₑ": {"in the ab plane": 22, "along c": "over 50"}, "hole_density_of_states_mass_mₑ": 16, "effective_density_of_valence_states_at_300_K_per_cm3": 1.6e+21, "distance_to_the_next_valence_band_of_its_spin_eV": 0.01}, "ground_state": {"method": "r²SCAN+rVV10", "program": "dft", "energy_above_hull_meV_per_atom": 0, "magnetic_order": "antiferromagnetic"}, "notes_on_the_results": {"notes": ["Holes: 21.9 mₑ in the ab plane and 5000 along c, with a harmonic mean of 32.7. Their density-of-states mass, with all bands and valleys, is 15.7 mₑ. At the edge's own wavevector, the next band of its spin lies 0.05 eV lower. Among the states within 0.1 eV of the edge, that vertical distance falls to about 0.01 eV.", "The gap of these bands, 1.09 eV, is well under HSE06's, 2.24, so their edges may be other states than the real ones, or have other shapes.", "The magnetic cell is twice as large as the crystal's primitive cell. That folds the bands, so the next band can be the same one, brought from another wavevector.", "The remaining notes are on the crystal's structure and ground state.", "In its magnetic order, a distortion shifts atoms by up to 0.02 Å, which is averaged out in the structure that is given."]}, "run_times": {"this_property": ["r²SCAN+rVV10 single point with band energies, 8 runs (16 atoms, 144 k-points, spin-polarised): from 5.2 min (bands at 42 k-points) to 18 min (bands at 211 k-points) on 16 vCPUs, summing to 95 min.", "BoltzTraP2, band interpolation and Boltzmann transport (16 atoms, 24 bands, 319 irreducible k-points): 8 s on 4 vCPUs (AMD EPYC).", "Together these used 25 vCPU-hours."]}}